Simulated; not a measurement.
{"formula": "Ni2TiSn", "space_group": "P6_3/mmc", "property": "band gap", "method": {"name": "HSE06, without phonons or spin–orbit coupling", "program": "dft", "known_error": "In our tests HSE06 closed several narrow gaps, of up to 0.3 eV, and an optical one of 0.75 eV. A zero can also be false where the real crystal has a lower symmetry."}, "caution": "The crystal's structure or ground state is in some doubt; see the notes after the results.", "values": {"band_gap_eV": 0.0, "band_gap_with_spin_orbit_eV": null}, "measured": ["Measured on TiNi2Sn (Heusler, Fm-3m): band gap 0 eV (a metal, no gap)."], "structure": {"cell": {"a": 4.185, "c": 7.67}, "sites": [["Ni", "4f", "1/3", "2/3", 0.5894], ["Ti", "2c", "1/3", "2/3", 0.25], ["Sn", "2a", 0, 0, 0]], "relaxed_in": "r²SCAN", "starting_structure": "a calculated one from the Alexandria database"}, "ground_state": {"method": "r²SCAN", "program": "dft", "energy_above_hull_meV_per_atom": 96, "band_gap_eV": 0.0, "band_gap_with_spin_orbit_eV": 0.0, "magnetic_order": "none"}, "notes_on_the_results": {"notes": ["HSE06 with spin–orbit coupling wasn't run, since so plain a metal would have no gap with it either.", "The remaining notes are on the crystal's structure and ground state.", "Another structure of this formula, a measured one (COD 1538588) in space group Fm-3m, lies 40 meV per atom below the crystal."]}, "run_times": {"this_property": ["HSE06 single point with band energies (8 atoms, 196 k-points, bands at 8 k-points): 28 s on 16 vCPUs (Intel Xeon)."]}}